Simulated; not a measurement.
{"formula": "Rb2CuBr3", "space_group": "Pnma", "property": "lattice thermal conductivity", "of": {"temperature_K": 300}, "method": {"name": "the phonons' Boltzmann equation with three-phonon, four-phonon and isotope scattering, and wave-like tunnelling between branches, on forces from r²SCAN+rVV10", "program": "The DFT code, phono3py 4.13 and FourPhonon 1.3, with our own scripts for the force constants", "known_error": "In our tests near 300 K, some in PBEsol, crystals that were too anharmonic for this method or had imaginary modes came out at 0.3 to 4 times the measured value."}, "notes": ["The crystal is taken as perfectly ordered, and any mixing of its elements on one kind of site, as in a solid solution, would usually lower the conductivity, and greatly if their masses differ widely.", "An element's sites are numbered in the order in which the structure lists them.", "Wavevectors q are in the reciprocal axes of the conventional cell.", "The remaining notes are on the crystal's structure and ground state.", "r²SCAN+rVV10 puts Cu's and Ag's filled d levels too high, so such a compound's gap is typically 1 to 2 eV too narrow, and can close."], "caution": "Some of these results are doubtful; see the notes after them.", "structure": {"cell": {"a": 12.979, "b": 4.334, "c": 13.535}, "sites": [["Rb", "4c", 0.0147, 0.25, 0.1749], ["Rb", "4c", 0.1745, 0.25, 0.5249], ["Cu", "4c", 0.2563, 0.25, 0.8103], ["Br", "4c", 0.1368, 0.25, 0.9502], ["Br", "4c", 0.2748, 0.25, 0.2203], ["Br", "4c", 0.4373, 0.25, 0.8625]], "relaxed_in": "r²SCAN+rVV10", "starting_structure": "a calculated one from the Materials Project"}, "values": {"conductivity_W_per_m_K": null}, "ground_state": {"method": "r²SCAN+rVV10", "program": "dft", "energy_above_hull_meV_per_atom": 0, "magnetic_order": "none"}, "notes_on_the_results": {"notes": ["The conductivity isn't settled, since in displacements as large as thermal motion's at 300 K the cubic forces are 35.2% of the harmonic ones, and we trust force constants of the lattice at rest only up to 30%. Its phonons' widths are on average 6.9% of their frequencies. The fitted force constants give no imaginary phonon.", "The solution itself came to 0.62 W/(m K), as a mean over directions. That and the figures below may be far off, and count as no values. In our tests, crystals that were too anharmonic mostly came out at 0.4 to 0.9 times their measured conductivities, but CuI at 4 times. The force constants were fitted to the forces in 58 randomly displaced supercells, with Born charges found by perturbation theory with r²SCAN.", "By direction, the solution came to 0.64 W/(m K) along a, 0.70 along b and 0.52 along c.", "The heat capacity is 1.28 MJ/(m³ K). In displacements as large as classical thermal motion's, the cubic forces are 35% of the harmonic ones. The strongest bonds set that figure, which says little of a loosely held atom. Over all the modes, most of which carry little heat, the phonons' widths are on average 6.9% of their frequencies, and would be 4.4% without four-phonon scattering. Four-phonon collisions make 14% of the scattering of those that carry the heat.", "Half of the heat is carried by phonons below 25 cm⁻¹, and nine tenths below 71, in a spectrum that reaches 171. Half is carried by free paths of over 8.8 nm, in modes that hold 1.2% of the heat capacity. Half is carried by phonons that are faster than 1.3 km/s, and half by those that live longer than 7.2 ps. These medians follow whichever modes still carry the heat, so more scattering can raise them.", "By frequency, 34% of the heat is carried below 20 cm⁻¹, and from there, in steps of 10 cm⁻¹, the shares are 22, 15, 8, 5, 4, 4 and 3%, with 4% above 90. By branch, counted from the lowest at each wavevector, the first 6 carry 18, 18, 20, 5, 5 and 4%, and the other 66 together 30%.", "These are the 8 modes with the largest shares of the heat on this mesh of 325 wavevectors, each with its number of equivalent wavevectors, its frequency, speed and lifetime, and their joint share: branch 3 at q = (0, 0, 1/5), ×2, 14 cm⁻¹, 2.8 km/s, 39 ps, 4.1%; branch 3 at q = (1/5, 0, 0), ×2, 15 cm⁻¹, 2.8 km/s, 25 ps, 2.7%; branch 3 at q = (1/5, 0, 1/5), ×4, 21 cm⁻¹, 2.7 km/s, 14 ps, 2.6%; branch 3 at q = (0, 1/13, 0), ×2, 16 cm⁻¹, 2.6 km/s, 16 ps, 2.0%; branch 1 at q = (0, 1/13, 1/5), ×4, 10 cm⁻¹, 1.3 km/s, 46 ps, 1.9%; branch 3 at q = (1/5, 1/13, 1/5), ×8, 25 cm⁻¹, 2.2 km/s, 8.3 ps, 1.9%; branch 1 at q = (1/5, 1/13, 1/5), ×8, 13 cm⁻¹, 1.4 km/s, 20 ps, 1.8%; branch 3 at q = (1/5, 1/13, 0), ×4, 21 cm⁻¹, 2.5 km/s, 11 ps, 1.8%. The modes nearest Γ also stand for the longer waves that the mesh misses, so their shares, and those of the lowest frequencies, depend on the mesh.", "It would be 12% higher without four-phonon scattering, the same with one isotope of each element, and the same by relaxation times, which treat every collision as resisting the flow. Tunnelling between modes gives 32% of it, or 0.20 W/(m K), which is left out of the shares of the heat above. Our own correction for the longest sound waves, which phono3py's mesh samples poorly, gives 8% of the conductivity. In grains of 100 nm, whose walls scatter every phonon, it is 0.55 W/(m K), or 89% as much. That includes 0.20 W/(m K) of tunnelling, which was calculated again with the walls' scattering added to the modes' widths. Of the heat in those grains, tunnelling aside, half is carried below 30 cm⁻¹ and nine tenths below 74, and the lowest three branches carry 50%. With tunnelling, the conductivity within such a grain is 0.57 W/(m K) along a, 0.64 along b and 0.44 along c. Tunnelling isn't calculated again for the mean values without four-phonon scattering and with one isotope of each element, but is held at 0.20 W/(m K).", "By the fitted force constants, the lowest optical mode at Γ is 27 cm⁻¹, moving the atoms mostly along b, with 52% of its kinetic energy on Br (23% on Br1 and 21% on Br3) and 42% on Rb (32% on Rb1); and the lowest mode of the waves that double the cell, at q = (1/2, 0, 0), is 18 cm⁻¹, moving the atoms mostly along b, with 49% of its kinetic energy on Br (19% on Br2 and 15% on Br1), 33% on Rb (18% on Rb2 and 15% on Rb1) and 18% on Cu. Under 40 cm⁻¹ the fit can be off by tens of cm⁻¹, and can hide a weak instability. A mode can be low because its atoms are heavy, so these shares needn't show which atom is held most loosely.", "At 300 K its phonons are strongly damped. Heat then also shifts their frequencies, which is left out, and can change the value by a third or more.", "A separate calculation of its harmonic spectrum, by frozen waves, found no imaginary mode at its own wavevectors."]}, "run_times": {"this_property": ["Drawing of randomly displaced supercells: 2 s on 4 vCPUs (AMD EPYC).", "r²SCAN+rVV10 single point, 62 runs: from 9 s (72 atoms, 1 k-point) to 45 s (120 atoms, 3 k-points) on 16 vCPUs (AMD EPYC), summing to 19 min.", "r²SCAN DFPT permittivity and Born charges with their ground state (24 atoms, 24 k-points, further k-points of its own for the field's response): 46 s on 16 vCPUs (AMD EPYC).", "phono3py and FourPhonon, phonon Boltzmann transport with three-phonon scattering and randomly sampled four-phonon processes, after a fit of force constants to given forces (24 atoms, 325 three-phonon q-points): 5.3 min on 16 vCPUs (AMD EPYC).", "Together these used 6.6 vCPU-hours."]}}